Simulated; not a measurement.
{"formula": "TaCl5", "space_group": "C2/m", "property": "relaxed structure and ground state", "method": {"name": "PBE+D3", "program": "dft", "in_general": "The crystal is relaxed with density functional theory in a plane-wave PAW code, using PBE+D3, with spin. That is PBE, a GGA functional, with the D3(BJ) correction for dispersion forces. DFT starts from a learned potential's guess (PET-MAD or PET-OMat) where that lies near the starting structure, and from the starting structure too where the guess goes far. A few collinear magnetic orders are tried wherever a moment survives, and the relaxation keeps the starting symmetry unless such an order lowers it. All this is at 0 K, for perfectly ordered crystals, without zero-point energy, spin–orbit coupling or a Hubbard U."}, "values": {"volume_Å3_per_atom": 27.03, "density_g_per_cm3": 3.67, "formation_energy_eV_per_atom": -1.466, "band_gap_eV": 2.74, "least_direct_gap_eV": 2.76, "magnetic_order": "none"}, "structure": {"cell": {"a": 18.494, "b": 17.908, "c": 5.876, "beta": 90.57}, "sites": [["Ta", "4g", 0, 0.1101, 0], ["Ta", "8j", 0.1667, 0.3898, 0.4819], ["Cl", "4i", 0.0516, 0, 0.2258], ["Cl", "4i", 0.2818, 0, 0.7405], ["Cl", "4i", 0.3849, 0, 0.2962], ["Cl", "8j", 0.0556, 0.1908, 0.2429], ["Cl", "8j", 0.0657, 0.4024, 0.2483], ["Cl", "8j", 0.1011, 0.0973, 0.7729], ["Cl", "8j", 0.1112, 0.3093, 0.7226], ["Cl", "8j", 0.2223, 0.3093, 0.2417], ["Cl", "8j", 0.2322, 0.0973, 0.2849]], "relaxed_in": "PBE+D3", "starting_structure": "a measured one from the Crystallography Open Database", "before_relaxation": {"space_group": "C2/m", "cell": {"a": 18.278, "b": 17.766, "c": 5.85, "beta": 90.62}, "sites": [["Ta", "4g", 0, 0.1106, 0], ["Ta", "8j", 0.1667, 0.3893, 0.4772], ["Cl", "4i", 0.052, 0, 0.225], ["Cl", "4i", 0.2806, 0, 0.7446], ["Cl", "4i", 0.3858, 0, 0.3014], ["Cl", "8j", 0.056, 0.1915, 0.2408], ["Cl", "8j", 0.0651, 0.4019, 0.244], ["Cl", "8j", 0.1021, 0.0974, 0.7735], ["Cl", "8j", 0.1109, 0.3089, 0.7155], ["Cl", "8j", 0.2226, 0.3087, 0.2389], ["Cl", "8j", 0.2316, 0.0976, 0.2893]]}}, "measured": ["Measured at 193 K: a = 18.278 Å, b = 17.766 Å, c = 5.850 Å and β = 90.62° (Rabe and Müller, Zeitschrift für Kristallographie - New Crystal Structures 215, 1, 2000; COD 8101222). The relaxed volume is 2.4% larger. In the measured cell, the relaxed fractional coordinates put every atom within 0.05 Å of its measured place."], "notes_on_the_results": {"notes": ["Relaxed TaCl₅: space group C2/m, 36 atoms in the primitive cell, 27.03 Å³ per atom, 3.67 g/cm³", "Neighbours: Ta1 and Ta2 have 6 Cl at 2.27 to 2.56 Å [TaCl₆ octahedron, uneven bonds, angles 79 to 101°]. Cl1, Cl2 and Cl3 have 2 Ta at 2.55 to 2.56 Å (101° apart). Cl4, Cl5, Cl6, Cl7, Cl8 and Cl9 have 1 Ta at 2.27 to 2.32 Å. The shortest Ta–Ta distance is 3.94 Å.", "The strongest bonds, judged by their lengths, form separate Ta₂Cl₁₀ groups, and the shortest contact between those is Cl–Cl at 3.62 Å.", "Formation energy: −1.466 eV per atom, from bcc Ta (space group Im-3m) and Cl₂ molecules.", "Magnetism: no moments survive from a start with parallel spins.", "Band gap (PBE+D3): 2.74 eV, indirect, from Γ to the zone-boundary point k = (1, 0, 0). The least direct gap is 2.76 eV, at Γ. Here k is in the reciprocal axes of the conventional cell."]}, "run_times": {"this_calculation": ["The learned potential PET-MAD, first guess at the structure, which DFT may not use (36 atoms): 17 s on 4 vCPUs (AMD EPYC).", "PBE+D3 single point (36 atoms, 12 k-points, spin-polarised): 8 s on 16 vCPUs (AMD EPYC).", "PBE+D3 relaxation, 2 runs (36 atoms): 14 s (12 k-points, 7 steps) and 15 s (48 k-points, 2 steps) on 16 vCPUs (AMD EPYC).", "PBE+D3 single point with band energies, 3 runs (36 atoms, 12 k-points): from 8 s (bands at 17 k-points) to 29 s (bands at 24 k-points) on 16 vCPUs, summing to 53 s.", "s-dftd3, D3 dispersion energies at several volumes (36 atoms): 1 s on 4 vCPUs (AMD EPYC).", "Together these used 25 vCPU-minutes."]}}